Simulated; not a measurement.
{"formula": "ZnFeSnO4", "space_group": "Imma", "property": "electronic permittivity and Born charges", "method": {"name": "HSE06 perturbation theory, with the ions held, on the structure from r²SCAN+U (U = 2.5 eV on Fe), in its magnetic order", "program": "dft", "known_error": "In our tests of HSE06 on 15 magnetic insulators, beside four in which it gave no value or didn't finish, the electronic permittivity was typically 6% from the measured one, and no crystal's mean error was much over 10%, except in two compounds of Eu, whose values were 20 and 51% too high."}, "notes": ["The indices and the reflectance, at normal incidence, hold well below the gap and above the vibrations, and the polarisability is by Clausius and Mossotti's relation. A single permittivity is a mean over directions, and the single index and the reflectance follow from the mean electronic permittivity. The principal indices are listed lowest first, and the birefringence is their spread.", "Tensors have x along a and y in the plane of a and b, and a Born tensor is that of the atom at its site's listed position, with a row for each direction of the field. An element's sites are numbered in the structure's order.", "The structure's stability wasn't tested in HSE06.", "The values leave out spin–orbit coupling.", "The remaining notes are on the crystal's structure and ground state.", "In our tests on oxides, the gap in r²SCAN with a U missed measured ones by 0.5 eV on average, and was about as often too wide as too narrow.", "r²SCAN+U can choose the wrong magnetic order, or give one to a crystal that really has none."], "caution": "Some of these results are doubtful; see the notes after them.", "values": {"electronic_permittivity": 3.92, "refractive_index": 1.98, "principal_refractive_indices": [1.946, 1.986, 2.005], "birefringence": 0.058, "reflectance_below_the_gap": 0.108, "electronic_polarisability_Å3_per_formula_unit": 9.69, "electronic_permittivity_tensor": [[3.79, 0, 0], [0, 4.02, 0], [0, 0, 3.95]], "born_charges_e": [{"site": "Zn", "mean": 2.34, "tensor": [[2.43, 0, 0], [0, 2.22, 0], [0, 0, 2.36]]}, {"site": "Fe", "mean": 2.14, "tensor": [[2.32, 0, 0.44], [0, 2.19, 0], [0.5, 0, 1.9]]}, {"site": "Sn", "mean": 3.85, "tensor": [[3.19, 0, 0], [0, 4.5, 0.25], [0, 0.22, 3.86]]}, {"site": "O1", "mean": -2.04, "tensor": [[-1.81, 0, 0], [0, -2.23, 0.18], [0, 0.14, -2.08]]}, {"site": "O2", "mean": -2.12, "tensor": [[-2.16, 0, 0.26], [0, -2.22, 0], [0.28, 0, -1.98]]}]}, "structure": {"cell": {"a": 5.964, "b": 6.271, "c": 8.805}, "sites": [["Zn", "4e", 0, 0.25, 0.6419], ["Fe", "4c", 0.25, 0.25, 0.25], ["Sn", "4a", 0, 0, 0], ["O", "8h", 0, 0.0118, 0.232], ["O", "8i", 0.2343, 0.25, 0.0005]], "relaxed_in": "r²SCAN+U (U = 2.5 eV on Fe)", "starting_structure": "a calculated one from the Alexandria database"}, "ground_state": {"method": "r²SCAN+U", "program": "dft", "energy_above_hull_meV_per_atom": 1, "magnetic_order": "antiferromagnetic"}, "notes_on_the_results": {"notes": ["Where the gap without exact exchange is narrow or closed, as it is here, HSE06's electronic permittivity can be far off.", "The remaining notes are on the crystal's structure and ground state.", "The lowest calculated mixture of competing phases rests on the fitted energy of Fe, with which that metal's compounds are usually off by 0.1 eV for each of its atoms, and seldom by over 0.3. Alloys and other metal-rich compounds of Fe are left out in r²SCAN+U, and one of them might lower the mixture."]}, "run_times": {"this_property": ["HSE06 single point (28 atoms, 24 k-points, spin-polarised): 7.3 min on 16 vCPUs (AMD EPYC).", "HSE06 DFPT permittivity and Born charges with their ground state (28 atoms, 24 k-points, spin-polarised): 47 min on 32 vCPUs (AMD EPYC).", "Together these used 27 vCPU-hours."]}}